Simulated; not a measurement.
{"property": "binding energies and charge levels of a defect pair", "host": "β-Si₃N₄", "formula": "Si3N4", "space_group": "P6_3/m", "defect": "P on a site of Si next to Ti on a site of Si", "symbol": "P_Si–Ti_Si", "method": "The defects' values and the gaps are calculated by DFT, and not measured. The main ones are the hybrid HSE06's, with PBE0's and r²SCAN's beside them where those were obtained. The program is the DFT code, a plane-wave PAW code, at 420 eV, with one mean-value k-point in each supercell. In every functional the cell is held at r²SCAN's lattice, and the host's sites and the distances between them are r²SCAN's. At each charge r²SCAN relaxed many starts in the small cell (sites, bonds made or broken, spins and random moves), and the best of those in the main cell. HSE06 then relaxed the best few at the charges that might be stable, with further starts where a carrier might settle on one atom. PBE0, whose gap is wider, relaxed HSE06's lowest states again. Charged cells have Kumagai and Oba's correction (Phys. Rev. B 89, 195205), by our own code, with the static permittivity. Band edges are the perfect crystal's in the same functional, a hybrid's from a coarse mesh plus r²SCAN's change to a fine one, and they aren't shifted to the measured gap. As a check of the size, r²SCAN's lowest structures were relaxed again in the large cell. There is no spin–orbit coupling, dispersion term or vibrational energy. Each run's spin is collinear and fixed. Open shells with no net spin were tried only on dangling bonds in a covalent crystal, or where some moments had turned over by themselves. Holes on separate anions were mostly tried only with parallel spins, so their net spin is undecided.", "known_error": "Against 60 measured levels of pairs, most of them in Si and none a deep one in an oxide, this method's HSE06 missed by 0.09 eV on average and by at most 0.42, so close levels or spins may be in the wrong order, and 14 of the 60 came out metastable or at or beyond a band's edge. Against 18 measured binding energies HSE06 missed by 0.21 eV on average and by at most 0.74, nearly always binding too strongly. Other functionals' values weren't checked against measurements. Levels in wide-gap oxides and nitrides are probably less sure, since they move with the share of exact exchange. The large cell moved about 95% of r²SCAN's levels and bindings by 0.09 eV or less, though it tends to move a layered host's further. Searching 61 defects again, with three times the random moves, found a lower state in HSE06 for 5 of them, by 0.2 to 0.5 eV, and at 7 of 183 stable charges.", "definitions": "The two parts are nearest neighbours of their kinds of site, and an interstitial lies beside its partner or on an atom beside it. A binding energy is the separate parts' energy less the pair's, so it's positive where they attract. At a fixed charge the parts share it in the cheapest way that their counted states allow, which may leave a hole (h⁺) or an electron (e⁻) to the crystal. At a given Fermi level each has its own stable charge, and electrons come and go at that level. A neutral defect is the lowest of its neutral state and its charged ones with their carriers given to the crystal, at the band's edge or self-trapped. Each charge has the lowest sites, shape and spin that were found for it, so a level may join states on unlike sites. Levels are thermodynamic. Stable charges, structures and unlabelled values are HSE06's. A level at or just beyond an edge is of a localised state, and may lie inside the real gap, above all where HSE06's is too narrow. Another functional's values are for the same charges, from its own valence band, and may lie outside its own gap. They're left out where no such state was obtained in it, or its lowest isn't counted. A state isn't counted if a carrier has over 30% of its weight spread on the far half of the atoms, so shallow, hydrogen-like levels are missing, and such a donor or acceptor shows as charged across the gap. Nor is one in which the host breaks down at an extreme charge, by joining its anions with more holes than the parts bring or by further atoms leaving their sites, though most that have a milder charge's shape do count, as do most pairs with v_O at +2. Such states weren't searched in full. A state's energy is its cell's less the perfect cell's, with its electrons exchanged at the valence band's top and no reservoir for its atoms. Its nearest atoms are in Å from its middle. An atom's moment is the spin in its share of the cell, which can be a neighbour's dangling bond's. A small v is a vacancy.", "notes_with_values_in_HSE06_unless_they_name_another_method": ["Some of these results are doubtful; see the notes after them."], "band_gap_eV": {"HSE06": 5.78, "PBE0": 6.54, "r2SCAN": 4.99}, "binding_energies": {"at_fixed_charge": [{"reaction": "P_Si(+1) + Ti_Si(0) → P_Si–Ti_Si(+1)", "binding_eV": {"HSE06": 0.18, "PBE0": 0.18, "r2SCAN": 0.19, "r2SCAN_in_the_large_cell": 0.19}}, {"reaction": "P_Si(+1) + Ti_Si(-1) → P_Si–Ti_Si(0)", "binding_eV": {"HSE06": 0.94, "PBE0": 0.94, "r2SCAN": 0.95, "r2SCAN_in_the_large_cell": 0.97}}, {"reaction": "P_Si(-1) + Ti_Si(-1) → P_Si–Ti_Si(-2)", "binding_eV": {"HSE06": 0.2, "PBE0": 0.2, "r2SCAN": 0.2, "r2SCAN_in_the_large_cell": 0.2}}, {"reaction": "P_Si(-2) + Ti_Si(-1) → P_Si–Ti_Si(-3)", "binding_eV": {"HSE06": -0.01, "PBE0": -0.01, "r2SCAN": 0.18, "r2SCAN_in_the_large_cell": 0.22}}, {"reaction": "P_Si(-3) + Ti_Si(-1) → P_Si–Ti_Si(-4)", "binding_eV": {"HSE06": -0.92, "PBE0": -0.91, "r2SCAN": -0.76, "r2SCAN_in_the_large_cell": -0.84}}, {"reaction": "P_Si(-3) + Ti_Si(-2) → P_Si–Ti_Si(-5)", "binding_eV": {"HSE06": -1.14, "PBE0": -1.15, "r2SCAN": -0.81, "r2SCAN_in_the_large_cell": -0.9}}], "by_fermi_level_in_HSE06": [{"fermi_level": "the valence band's top", "reaction": "P_Si(+1) + Ti_Si(0) → P_Si–Ti_Si(+1)", "binding_eV": {"HSE06": 0.18}}, {"fermi_level": "mid-gap", "reaction": "P_Si(+1) + Ti_Si(0) + e⁻ → P_Si–Ti_Si(0)", "binding_eV": {"HSE06": 0.22}}, {"fermi_level": "the conduction band's bottom", "reaction": "P_Si(-3) + Ti_Si(-2) → P_Si–Ti_Si(-5)", "binding_eV": {"HSE06": -1.14}}], "between_neutral_defects_in_HSE06": {"binding_eV": {"HSE06": 2.07}, "with_their_carriers_in_the_crystal": []}, "further_apart_in_r2SCAN": {"charge": 1, "about": "Some pairings beyond nearest neighbours, on the nearest pair's kinds of site, each relaxed once at its spin, with no search. A negative energy means that it's bound more strongly.", "pairings": [{"sites_apart_Å": 3.89, "energy_above_the_nearest_pair_eV": {"r2SCAN": 0.25}}]}}, "stable_charges_in_HSE06": [1, 0, -2, -3, -4, -5], "charge_transition_levels": [{"transition": "(+1/0)", "above_valence_band_eV": {"HSE06": 2.84, "PBE0": 3.22, "r2SCAN": 2.45, "r2SCAN_in_the_large_cell": 2.46}, "below_conduction_band_in_HSE06_eV": 2.93}, {"transition": "(0/-2)", "above_valence_band_eV": {"HSE06": 4.39, "PBE0": 4.77, "r2SCAN": 3.72, "r2SCAN_in_the_large_cell": 3.73}, "below_conduction_band_in_HSE06_eV": 1.39}, {"transition": "(-2/-3)", "above_valence_band_eV": {"HSE06": 5.49, "PBE0": 5.88, "r2SCAN": 4.57, "r2SCAN_in_the_large_cell": 4.54}, "below_conduction_band_in_HSE06_eV": 0.29}, {"transition": "(-3/-4)", "above_valence_band_eV": {"HSE06": 5.6, "PBE0": 5.99, "r2SCAN": 5.04, "r2SCAN_in_the_large_cell": 5.18}, "below_conduction_band_in_HSE06_eV": 0.17}, {"transition": "(-4/-5)", "above_valence_band_eV": {"HSE06": 5.63, "PBE0": 6.03, "r2SCAN": 4.8, "r2SCAN_in_the_large_cell": 4.84}, "below_conduction_band_in_HSE06_eV": 0.15}], "levels_of_metastable_charges_between": [{"transition": "(0/-1)", "above_valence_band_eV": {"HSE06": 4.63, "r2SCAN": 3.75}, "below_conduction_band_in_HSE06_eV": 1.15}, {"transition": "(-1/-2)", "above_valence_band_eV": {"HSE06": 4.15, "r2SCAN": 3.69}, "below_conduction_band_in_HSE06_eV": 1.63}], "parts_alone": {"P_Si": {"stable_charges_in_HSE06": [1, -1, -3], "charge_transition_levels": [{"transition": "(+1/-1)", "above_valence_band_eV": {"HSE06": 4.02, "PBE0": 4.4, "r2SCAN": 3.34, "r2SCAN_in_the_large_cell": 3.34}, "below_conduction_band_in_HSE06_eV": 1.76}, {"transition": "(-1/-3)", "above_valence_band_eV": {"HSE06": 4.99, "PBE0": 5.38, "r2SCAN": 4.32, "r2SCAN_in_the_large_cell": 4.34}, "below_conduction_band_in_HSE06_eV": 0.79}], "levels_of_metastable_charges_between": [{"transition": "(+1/0)", "above_valence_band_eV": {"HSE06": 4.73, "r2SCAN": 4.01}, "below_conduction_band_in_HSE06_eV": 1.05}, {"transition": "(0/-1)", "above_valence_band_eV": {"HSE06": 3.31, "r2SCAN": 2.67}, "below_conduction_band_in_HSE06_eV": 2.47}, {"transition": "(-1/-2)", "above_valence_band_eV": {"HSE06": 5.28, "PBE0": 5.67, "r2SCAN": 4.54, "r2SCAN_in_the_large_cell": 4.56}, "below_conduction_band_in_HSE06_eV": 0.49}, {"transition": "(-2/-3)", "above_valence_band_eV": {"HSE06": 4.7, "PBE0": 5.08, "r2SCAN": 4.1, "r2SCAN_in_the_large_cell": 4.12}, "below_conduction_band_in_HSE06_eV": 1.08}]}, "Ti_Si": {"stable_charges_in_HSE06": [0, -1, -2], "charge_transition_levels": [{"transition": "(0/-1)", "above_valence_band_eV": {"HSE06": 3.6, "PBE0": 3.98, "r2SCAN": 3.22, "r2SCAN_in_the_large_cell": 3.24}, "below_conduction_band_in_HSE06_eV": 2.18}, {"transition": "(-1/-2)", "above_valence_band_eV": {"HSE06": 5.4, "PBE0": 5.79, "r2SCAN": 4.75, "r2SCAN_in_the_large_cell": 4.78}, "below_conduction_band_in_HSE06_eV": 0.38}]}}, "states": [{"method": "HSE06", "charge": 1, "stable_for_fermi_levels_eV": [0.0, 2.84], "net_spin_μB": 0, "structure": "One Ti lies on a 4-fold site of Si, with 4 N at 1.85 to 1.93 Å. One P lies on a 4-fold site of Si, with 4 N at 1.62 to 1.67 Å. Those two atoms are 2.98 Å apart.", "energy_eV": {"HSE06": -1982.547}, "of_which_Kumagai_Oba_correction_eV": 0.274, "nearest_atoms": ["Ti 0.03 0.03 1.49", "P -0.03 -0.03 -1.49", "N -0.04 0.95 -0.21", "N -0.07 0.87 -2.87", "N 1.29 -1.03 -1.44", "N -1.37 -1.02 -1.44", "N 1.45 -1.17 1.48", "N -0.02 0.98 3.09", "N -1.47 -1.08 1.49"], "next_state_found": {"method": "HSE06", "higher_by_eV": {"HSE06": 0.08}, "net_spin_μB": 0, "structure": "One Ti lies on a 4-fold site of Si, with 4 N at 1.85 to 1.93 Å. One P lies on a 4-fold site of Si, with 4 N at 1.63 to 1.67 Å. Those two atoms are 3.07 Å apart."}}, {"method": "HSE06", "charge": 0, "stable_for_fermi_levels_eV": [2.84, 4.39], "net_spin_μB": 1, "structure": "One Ti lies on a 4-fold site of Si, with 4 N at 1.91 to 1.99 Å. One P lies on a 4-fold site of Si, with 4 N at 1.58 to 1.67 Å. Those two atoms are 3.01 Å apart. Its largest moments, in μB, are 0.82 on Ti.", "energy_eV": {"HSE06": -1979.705}, "of_which_Kumagai_Oba_correction_eV": 0, "nearest_atoms": ["Ti 0.07 0.06 1.50", "P -0.07 -0.06 -1.50", "N -0.06 0.94 -0.27", "N -0.11 0.83 -2.90", "N 1.26 -1.06 -1.46", "N -1.40 -1.06 -1.45", "N -0.05 0.98 3.17", "N 1.49 -1.23 1.46", "N -1.53 -1.10 1.49"], "next_state_found": {"method": "HSE06", "higher_by_eV": {"HSE06": 0.1}, "net_spin_μB": 1, "structure": "One P lies on a 4-fold site of Si, with 4 N at 1.59 to 1.67 Å. One Ti lies on a 4-fold site of Si, with 4 N at 1.92 to 1.99 Å. Those two atoms are 3.15 Å apart. Its largest moments, in μB, are 0.84 on Ti."}}, {"method": "HSE06", "charge": -1, "stable_for_fermi_levels_eV": null, "net_spin_μB": 0, "structure": "One P lies 0.36 Å from a 4-fold site of Si, with 4 N at 1.60 to 2.00 Å and 1 Ti at 2.49 Å. One Ti lies 0.33 Å from a 4-fold site of Si, with 4 N at 1.90 to 2.02 Å and 1 P at 2.49 Å. Those two atoms are 2.49 Å apart.", "energy_eV": {"HSE06": -1975.078}, "of_which_Kumagai_Oba_correction_eV": 0.134}, {"method": "HSE06", "charge": -2, "stable_for_fermi_levels_eV": [4.39, 5.49], "net_spin_μB": 1, "structure": "One P lies between the sites, with 3 N at 1.66 to 1.77 Å. One Ti lies on a 4-fold site of Si, with 4 N at 1.93 to 1.99 Å. A 4-fold site of Si is empty, 1.50 Å from the P and 2.73 Å from the Ti. Those two atoms are 3.25 Å apart. Its largest moments, in μB, are 0.83 on Ti.", "energy_eV": {"HSE06": -1970.929}, "of_which_Kumagai_Oba_correction_eV": 0.688, "nearest_atoms": ["P 0.84 0.58 -0.99", "Ti -0.42 -0.37 1.86", "N 0.71 -0.49 0.27", "N -0.58 1.57 -0.89", "N 0.60 -0.51 -2.36", "N -2.10 -0.94 -0.81", "N -2.23 -0.99 2.10", "N 0.47 -0.71 3.61", "N -0.60 1.61 2.02"], "next_state_found": {"method": "HSE06", "higher_by_eV": {"HSE06": 0.4}, "net_spin_μB": 1, "structure": "One P lies 0.66 Å from a 4-fold site of Si, with 3 N at 1.60 to 1.69 Å, 1 Ti at 2.38 Å and 1 Si at 2.45 Å. One Ti lies 0.31 Å from a 4-fold site of Si, with 4 N at 1.93 to 2.07 Å and 1 P at 2.38 Å. Those two atoms are 2.38 Å apart. Its largest moments, in μB, are 0.85 on Ti."}}, {"method": "HSE06", "charge": -3, "stable_for_fermi_levels_eV": [5.49, 5.6], "net_spin_μB": 0, "structure": "One P lies between the sites, with 2 N at 1.69 to 1.79 Å and 1 Ti at 2.32 Å. One Ti lies on a 4-fold site of Si, with 4 N at 1.89 to 1.97 Å and 1 P at 2.32 Å. A 4-fold site of Si is empty, 1.68 Å from the P and 3.06 Å from the Ti. Those two atoms are 2.32 Å apart.", "energy_eV": {"HSE06": -1965.442}, "of_which_Kumagai_Oba_correction_eV": 1.705, "nearest_atoms": ["P -0.28 0.82 0.16", "Ti -0.96 -1.15 -0.84", "N -0.13 -0.73 0.82", "N 1.11 1.34 -0.84", "N 2.73 -0.79 0.64", "N -2.76 -0.55 -0.79", "N -0.04 -0.68 -2.45", "N 1.36 1.42 2.30", "N -1.20 -3.11 -0.74"], "next_state_found": {"method": "HSE06", "higher_by_eV": {"HSE06": 0.01}, "net_spin_μB": 2, "structure": "One P lies between the sites, with 3 N at 1.62 to 1.79 Å. One Ti lies 0.40 Å from a 4-fold site of Si, with 5 N at 1.97 to 2.68 Å. A 4-fold site of Si is empty, 1.58 Å from the P and 2.71 Å from the Ti. Those two atoms are 3.36 Å apart. Its largest moments, in μB, are 1.44 on Ti."}}, {"method": "HSE06", "charge": -4, "stable_for_fermi_levels_eV": [5.6, 5.63], "net_spin_μB": 1, "structure": "One P lies between the sites, with 2 N at 1.70 to 1.82 Å and 1 Ti at 2.31 Å. One Ti lies on a 4-fold site of Si, with 4 N at 1.95 to 2.05 Å and 1 P at 2.31 Å. A 4-fold site of Si is empty, 1.69 Å from the P and 2.97 Å from the Ti. Those two atoms are 2.31 Å apart. Its largest moments, in μB, are 0.83 on Ti.", "energy_eV": {"HSE06": -1959.838}, "of_which_Kumagai_Oba_correction_eV": 3.004, "nearest_atoms": ["P -0.34 0.84 0.15", "Ti -0.85 -1.19 -0.83", "N -0.10 -0.67 0.90", "N 1.10 1.38 -0.84", "N 2.70 -0.77 0.64", "N -0.04 -0.68 -2.53", "N 1.37 1.46 2.34", "N -1.27 -3.15 -0.73", "N -2.81 -0.59 -0.79"], "next_state_found": {"method": "HSE06", "higher_by_eV": {"HSE06": 0.05}, "net_spin_μB": 1, "structure": "One P lies between the sites, with 2 N at 1.77 to 1.80 Å and 1 Ti at 2.32 Å. One Ti lies on a 4-fold site of Si, with 5 N at 1.94 to 2.67 Å and 1 P at 2.32 Å. A 4-fold site of Si is empty, 1.57 Å from the P and 3.06 Å from the Ti. Those two atoms are 2.32 Å apart. Of the host's other atoms, these have drawn together: Si–N from 3.11 to 1.81 Å. Of the host's other atoms, these have drawn apart: Si–N from 1.73 to 2.76 Å. Its largest moments, in μB, are 0.82 on Ti."}}, {"method": "HSE06", "charge": -5, "stable_for_fermi_levels_eV": [5.63, 5.78], "net_spin_μB": 0, "structure": "One P lies between the sites, with 1 N at 1.86 Å and 1 Ti at 2.36 Å. One Ti lies between the sites, with 5 N at 1.83 to 2.26 Å and 1 P at 2.36 Å. A 4-fold site of Si is empty, 1.94 Å from the P and 1.45 Å from the Ti. A 4-fold site of Si is empty, 3.26 Å from the P and 1.51 Å from the Ti. The two empty sites are 2.91 Å apart. Those two atoms are 2.36 Å apart. Of the host's other atoms, these have drawn together: N–Si from 3.11 to 1.85 Å.", "energy_eV": {"HSE06": -1954.213}, "of_which_Kumagai_Oba_correction_eV": 4.556, "nearest_atoms": ["P -1.36 0.57 0.87", "Ti 0.47 -0.39 -0.27", "N 1.84 -1.18 1.07", "N 1.88 -1.18 -1.70", "N 1.24 1.27 -0.36", "N -1.00 -1.26 -1.68", "N -1.11 -1.26 1.07", "N 0.47 0.94 -3.33", "N 0.77 1.03 2.85"], "next_state_found": {"method": "HSE06", "higher_by_eV": {"HSE06": 0.37}, "net_spin_μB": 0, "structure": "One P lies between the sites, with 1 N at 1.79 Å, 1 Si at 2.32 Å and 1 Ti at 2.32 Å. One Ti lies on a 4-fold site of Si, with 4 N at 1.88 to 2.03 Å and 1 P at 2.32 Å. A 4-fold site of Si is empty, 2.27 Å from the P and 2.90 Å from the Ti. Those two atoms are 2.32 Å apart."}}, {"method": "HSE06", "charge": -6, "stable_for_fermi_levels_eV": null, "net_spin_μB": 1, "structure": "One P lies between the sites, with 1 N at 1.87 Å and 1 Si at 2.37 Å. One Ti lies between the sites, with 5 N at 1.87 to 2.26 Å. A 4-fold site of Si is empty, 2.27 Å from the P and 1.51 Å from the Ti. A 4-fold site of Si is empty, 3.59 Å from the P and 1.48 Å from the Ti. The two empty sites are 2.91 Å apart. Those two atoms are 2.76 Å apart. Of the host's other atoms, these have drawn together: N–Si from 3.11 to 1.82 Å. Its largest moments, in μB, are 0.88 on Ti.", "energy_eV": {"HSE06": -1948.214}, "of_which_Kumagai_Oba_correction_eV": 6.589}, {"method": "HSE06", "charge": -7, "stable_for_fermi_levels_eV": null, "net_spin_μB": 0, "structure": "One P lies between the sites, with 2 Si at 2.24 to 2.79 Å, 1 Ti at 2.45 Å and 3 N at 2.80 to 2.88 Å. One Ti lies between the sites, with 5 N at 1.82 to 2.18 Å and 1 P at 2.45 Å. A 4-fold site of Si is empty, 2.75 Å from the P and 1.49 Å from the Ti. A 4-fold site of Si is empty, 2.76 Å from the P and 1.49 Å from the Ti. The two empty sites are 2.91 Å apart. Those two atoms are 2.45 Å apart. Of the host's other atoms, these have drawn together: N–Si from 3.11 to 1.77 Å.", "energy_eV": {"HSE06": -1941.545}, "of_which_Kumagai_Oba_correction_eV": 9.189}], "search": {"charges_tried": [-7, -6, -5, -4, -3, -2, -1, 0, 1, 2, 3], "r2SCAN_relaxations_in_the_small_cell": 673, "r2SCAN_relaxations_in_the_main_cell": 74, "HSE06_relaxations": 42}, "host_crystal": {"lattice": "relaxed in r²SCAN", "primitive_cell_Å": ["0.0000 0.0000 -2.9056", "3.8027 -6.5865 0.0000", "-7.6055 0.0000 0.0000"], "atoms_Å": ["Si -4.0126 -3.9121 -2.1792", "Si 0.2099 -2.6744 -0.7264", "Si 1.3817 -5.4311 -0.7264", "Si -5.1844 -1.1554 -2.1792", "Si -2.2112 -1.5190 -2.1792", "Si -1.5916 -5.0676 -0.7264", "N -3.8027 -2.1955 -2.1792", "N 0.0000 -4.3910 -0.7264", "N -2.4278 -4.6168 -2.1792", "N -1.3750 -1.9697 -0.7264", "N -4.8211 -4.4109 -0.7264", "N 1.0184 -2.1756 -2.1792", "N 1.4094 -6.3806 -2.1792", "N -5.2121 -0.2059 -0.7264"], "static_permittivity_in_r2SCAN_xx_yy_zz": [7.7, 7.7, 7.7], "supercells": {"small": {"atoms": 84, "nearest_image_Å": 9.6}, "main": {"atoms": 168, "nearest_image_Å": 13.2, "matrix": [[0, 2, 1], [0, 1, -1], [-4, -1, 0]], "k_point": [0.105, -0.188, -0.292]}, "large": {"atoms": 336, "nearest_image_Å": 16.3}}}, "notes_on_the_results": {"notes_with_values_in_HSE06_unless_they_name_another_method": ["P_Si–Ti_Si(-3) has another spin within 0.1 eV, so its spin is undecided.", "P_Si–Ti_Si(-3) has more electrons than such parts usually hold, near the conduction band, so some may be the host's own.", "P_Si–Ti_Si(-4) has more electrons than such parts usually hold, near the conduction band, so some may be the host's own.", "P_Si–Ti_Si(-4) has a charge correction of 3.0 eV, so its energy is less sure.", "P_Si–Ti_Si(-5) has more electrons than such parts usually hold, near the conduction band, so some may be the host's own.", "P_Si–Ti_Si(-5) has a charge correction of 4.6 eV, so its energy is less sure.", "P_Si–Ti_Si(-5) fits a point charge poorly, so its correction may be off by 0.2 eV, by a rough estimate.", "P_Si(-3) has more electrons than such parts usually hold, near the conduction band, so some may be the host's own."]}, "run_times": ["search of many r²SCAN relaxations, four at a time, in the small cell, 14 runs (84 atoms): 636 to 1,768 s each on 16 vCPUs (AMD EPYC, Intel Xeon).", "r²SCAN relaxation, in the main cell, 76 runs: 46 to 250 s each on 8 vCPUs (AMD EPYC, Intel Xeon).", "HSE06 band edges, in the primitive cell (14 atoms): 13 s on 32 vCPUs (AMD EPYC).", "r²SCAN band edges, in the primitive cell, 2 runs (14 atoms): 4 to 16 s each on 32 vCPUs (AMD EPYC).", "HSE06 relaxation, in the main cell, 43 runs: 5 to 22 s each on one H100.", "r²SCAN relaxation, in the large cell: 35 s on 32 vCPUs (AMD EPYC).", "r²SCAN relaxation, in the large cell, 6 runs: 6 to 8 s each on one H100.", "PBE0 relaxation, in the main cell, 7 runs: 5 to 10 s each on one H100.", "PBE0 band edges, in the primitive cell (14 atoms): 11 s on 32 vCPUs (AMD EPYC)."]}